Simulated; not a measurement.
{"formula": "Ta2O5", "space_group": "C2", "property": "a calculation that gave no result", "of": {"calculation": "the study of a defect", "settings": {"put": "vacancy", "on": "O", "light": true}}, "method": {"name": "the study of a defect, for the crystal as relaxed in r²SCAN", "program": "VASP 6.6.1"}, "notes": ["The remaining notes are on the crystal's structure and ground state.", "The gap in r²SCAN is typically 20 to 30% too narrow, by our tests."], "caution": "The crystal's structure or ground state is in some doubt; see the notes after the results.", "structure": {"cell": {"a": 6.028, "b": 5.129, "c": 5.768, "beta": 118.21}, "sites": [["Ta", "4c", 0.1906, 0, 0.7938], ["O", "2a", 0, 0.7608, 0], ["O", "4c", 0.0751, 0.3295, 0.8522], ["O", "4c", 0.1751, 0.9763, 0.4597]], "relaxed_in": "r²SCAN", "starting_structure": "a calculated one from the Materials Project"}, "ground_state": {"method": "r²SCAN", "program": "our DFT code", "energy_above_hull_meV_per_atom": 413, "magnetic_order": "none"}, "notes_on_the_results": {"notes": ["Its levels aren't settled, since at a charge of +2 and 0 a run didn't finish or didn't settle.", "The remaining notes are on the crystal's structure and ground state.", "The crystal lies 413 meV per atom above another structure of this formula, one built by analogy with a form of Nb₂O₅, in space group C2/c."]}, "run_times": {"this_calculation": ["Our DFT code, r²SCAN single point (7 atoms, 128 k-points): 5 s on 4 vCPUs (Intel Xeon 6975P-C).", "Our DFT code, HSE06 single point with band energies (7 atoms, 147 k-points, bands at 5 k-points): 45 s on 16 vCPUs (AMD EPYC).", "Our DFT code, r²SCAN single point with band energies (7 atoms, 300 k-points, bands at 4 k-points): 14 s on 4 vCPUs (Intel Xeon).", "Our DFT code, r²SCAN DFPT Γ-point phonons, permittivity and Born charges with their ground state (7 atoms, 128 k-points, further k-points of its own for the field's response): 26 s on 4 vCPUs (Intel Xeon 6975P-C).", "Our DFT code, r²SCAN DFPT Γ-point phonons with their ground state (7 atoms, 486 k-points): 1.9 min on 4 vCPUs (Intel Xeon Platinum 8488C).", "pydefect, finite-size charge corrections: 2 s on 4 vCPUs (Intel Xeon)."]}}